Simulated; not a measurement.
{"formula": "Co2MnGa", "space_group": "Fm-3m", "property": "surface energy and work function", "of": {"face": "(1 0 0)", "terminations": ["MnGa, with 2 Co at 1.42 Å beneath it as cut", "2 Co, with MnGa at 1.42 Å beneath it as cut"]}, "method": {"name": "r²SCAN on a slab", "program": "dft", "known_error": "In our r²SCAN tests on four faces of Fe and Ni, work functions were 0.25 to 1.0 eV too low, and Fe's mean surface energy matched measurement; other magnets' are untested."}, "notes": ["The slab was started in the crystal's magnetic order, and no other was tried at the face.", "The surface stress is rough: in our test on one face of a metal, it went from 0.8 to 1.9 N/m with the mesh and the thickness.", "The moments are sizes, for each element's outermost atoms, however deep those lie. Each is within a sphere whose radius is about 0.4 of its atom's shortest bond, so a change in that bond at the face changes the value by that alone.", "The cut breaks 24.8 Co–Ga (2.46 Å), 24.8 Co–Mn (2.46 Å), 12.4 Co–Co (2.84 Å) and 12.4 Mn–Ga (2.84 Å) bonds per nm², for the two new faces together.", "The slab's two sides differ, so its energy and stress are their means, and any pair of numbers is in the order of the terminations.", "The slab is bare and stoichiometric. A learned potential (PET-OMat) chose its cut and starting positions, from which r²SCAN relaxed it, with its middle held. A reconstruction may have been missed, and no other thickness was tried.", "The remaining notes are on the crystal's structure and ground state.", "r²SCAN can give a metal moments that are too large, or that the real one lacks, and can choose the wrong order."], "structure": {"cell": {"a": 5.677}, "sites": [["Co", "8c", 0.25, 0.25, 0.25], ["Mn", "4a", 0, 0, 0], ["Ga", "4b", 0.5, 0.5, 0.5]], "relaxed_in": "r²SCAN", "starting_structure": "a calculated one from the Materials Project", "slab": {"atoms": 16, "thickness_A": 11.4, "surface_cell": {"a": 4.01, "b": 4.01, "gamma": 90.0}}}, "values": {"mean_surface_energy_J_per_m2": 2.16, "work_function_eV": [3.76, 4.15], "mean_tensile_surface_stress_averaged_over_directions_N_per_m": 2.0, "outer_atoms_move_out_from_slab_middle_A": [{"Mn": 0.04, "Ga": -0.08}, {"Co": 0.14}], "moment_within_spheres_of_topmost_atoms_μB": [{"Mn": 3.74, "Co": 1.11}, {"Mn": 3.31, "Co": 2.03}], "their_moment_within_spheres_in_the_crystal_μB": [{"Mn": 2.95, "Co": 0.89}, {"Mn": 2.95, "Co": 0.89}]}, "ground_state": {"method": "r²SCAN", "program": "dft", "energy_above_hull_meV_per_atom": 0, "magnetic_order": "ferromagnetic"}, "run_times": {"this_property": ["The learned potential PET-OMat, first guess at the structure, which DFT may not use (4 atoms): 9 s on 4 vCPUs (Intel Xeon).", "The learned potential PET-OMat, screening and relaxations of candidate slabs, 3 runs (at most 96 atoms): from 20 s (1 face) to 51 s (7 faces) on 16 vCPUs (AMD EPYC), summing to 92 s.", "r²SCAN relaxation in a fixed cell, 5 runs (spin-polarised, cell with vacuum): from 1.8 min (16 atoms, 81 k-points, 4 steps) to 20 min (32 atoms, 54 k-points, 4 steps) on 16 vCPUs (AMD EPYC), summing to 46 min.", "r²SCAN single point, 6 runs (spin-polarised): from 1.8 min (16 atoms, 196 k-points, cell with vacuum) to 9.6 min (32 atoms, 112 k-points, cell with vacuum) on 16 vCPUs (AMD EPYC), summing to 26 min.", "r²SCAN single point, 3 runs (4 atoms, spin-polarised): from 2.5 min (3,920 k-points) to 5.0 min (4,620 k-points) on 4 vCPUs (AMD EPYC), summing to 10 min.", "Together these used 20 vCPU-hours.", "These runs were for 5 cuts of its faces together."]}}